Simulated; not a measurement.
{"material": "amorphous Zn₅₄In₂₂Sn₁₉Ga₅ oxide", "nominal_atomic_percent": {"Ga": 2.15, "In": 9.46, "O": 56.99, "Sn": 8.17, "Zn": 23.23}, "how_its_cells_were_made": "The learned potential PET-MAD-S 1.6 cooled 6 melts of about 100 atoms (starting temperature 3200 to 4000 K) at 71 to 220 K/ps, with its pressure corrected to DFT's, to 45% of their starting temperature, and then to 300 K in a few ps. VASP, in r²SCAN+rVV10 without spin, then relaxed each glass's atoms and volume at 0 K. Springs kept the hot anions from pairing. So fast a quench leaves more disorder than a real glass has, and the composition may really crystallise or unmix.", "cell": "Number 2 of 6. One cell's values scatter about the glass's.", "atoms_in_the_cell": {"Ga": 3, "In": 9, "O": 57, "Sn": 8, "Zn": 23}, "structure": {"method": "A learned potential's quench, last relaxed in r²SCAN+rVV10 by our DFT code.", "cubic_cell_side_angstrom": 10.757, "positions_angstrom": {"Ga": [[10.72, 2.56, 4.77], [0.93, 7.47, 2.74], [3.55, 6.12, 3.51]], "In": [[3.47, 1.24, 1.04], [0.27, 10.68, 3.12], [8.53, 0.83, 0.56], [6.65, 6.49, 0.2], [3.43, 2.25, 8.01], [8.98, 6.31, 8.09], [6.94, 1.09, 8.31], [8.54, 9.26, 8.63], [1.48, 8.57, 8.07]], "O": [[1.94, 2.7, 1.56], [7.41, 10.31, 10.12], [2.27, 3.91, 7.46], [3.73, 4.11, 2.95], [10.06, 2.51, 6.46], [4.06, 7.85, 2.94], [6.43, 9.56, 7.75], [5.49, 2.5, 1.45], [7.31, 0.16, 2.21], [5.42, 5.79, 3.84], [9.92, 7.06, 1.92], [1.73, 0.05, 1.52], [5.05, 1.07, 7.29], [4.14, 1.92, 9.97], [4.78, 7.37, 10.06], [7.86, 7.32, 3.99], [0.52, 9.46, 6.55], [4.85, 6.4, 7.37], [1.48, 9.02, 3.6], [9.41, 9.58, 4.02], [5.22, 5.02, 0.79], [2.31, 4.87, 10.21], [9.62, 1.53, 3.65], [1.73, 1.04, 7.61], [4.77, 4.05, 8.64], [10.67, 6.78, 4.38], [2.86, 6.15, 5.27], [6.94, 8.06, 1.54], [4.06, 3.03, 5.61], [7.58, 7.43, 9.26], [2.35, 9.63, 9.62], [1.42, 1.17, 4.55], [7.21, 4.8, 9.72], [10.56, 5.33, 7.06], [7.12, 2.9, 7.06], [7.65, 5.54, 6.64], [3.88, 1.01, 3.24], [5.69, 8.33, 5.3], [4.35, 10.02, 1.09], [1.95, 5.97, 2.56], [1.29, 3.78, 4.48], [6.71, 2.89, 3.78], [3.43, 9.46, 6.35], [8.92, 0.43, 7.88], [9.37, 2.73, 1.04], [7.75, 4.95, 2.08], [1.43, 8.03, 0.86], [10.43, 8.59, 9.47], [10.68, 3.16, 9.26], [8.83, 8.04, 6.88], [9.85, 10.01, 1.35], [10.07, 5.6, 9.78], [9.32, 4.15, 4.33], [7.32, 2.23, 10.0], [10.65, 0.77, 10.07], [2.05, 6.65, 8.27], [6.41, 0.49, 4.96]], "Sn": [[5.32, 10.12, 6.2], [0.72, 9.82, 0.07], [2.86, 2.62, 3.99], [5.78, 4.26, 2.63], [9.05, 5.9, 3.38], [5.64, 3.35, 10.35], [1.0, 4.88, 8.67], [10.62, 1.48, 8.09]], "Zn": [[7.27, 7.32, 5.85], [3.19, 9.56, 2.74], [0.95, 5.48, 5.44], [8.64, 8.72, 2.36], [5.77, 7.84, 8.42], [0.48, 2.4, 0.39], [8.14, 0.22, 4.15], [1.9, 10.64, 5.95], [5.97, 7.65, 3.3], [6.22, 9.74, 0.82], [6.33, 4.71, 7.74], [8.85, 3.87, 10.25], [3.69, 4.83, 6.48], [3.46, 8.54, 0.09], [3.72, 5.89, 9.2], [2.43, 4.57, 1.32], [5.84, 1.18, 2.98], [10.11, 8.42, 5.42], [10.69, 7.02, 0.08], [3.95, 7.57, 5.99], [5.94, 2.43, 5.61], [8.53, 3.02, 2.83], [8.64, 3.86, 6.22]]}}, "density": {"method": "The volume that VASP's r²SCAN+rVV10 gave after the learned potential's quench.", "known_error": "It was 4% from the measured density (root mean square) in 45 oxide glasses and dense films.", "g_per_cm3": 6.15}, "thermal_conductivity": {"method": "Calculated by the harmonic theory of Allen and Feldman, in r²SCAN+rVV10 without spin, by our plane-wave PAW DFT code. That relaxed the cell's atoms again at its volume, to 0.003 eV/Å, and found its force constants by perturbation theory, at 500 eV and Γ. They were interpolated to 4×4×4 wavevectors, with the long-ranged forces of the Born charges. A mode's diffusivity sums its couplings to the others by the heat flux, and we gave that sum's delta function a Gaussian's standard deviation of 1 meV, which is four spacings of the lower half of the modes. The modes have Bose–Einstein statistics, and the structure is frozen at every temperature. Anharmonicity, the long free paths of sound waves, any electrons' heat and a film's interfaces are left out.", "known_error": "It usually reads low, and it failed its check on films. For about 55 bulk oxide glasses at room temperature, it gave a median 0.8 of the measured value, and 0.65 to 1.1 for eight in ten. About a quarter of those were measured as diffusivities, which we multiplied by our own heat capacities. For 19 oxide and nitride films the median was 0.8 too, but that range was 0.5 to 1.6, and it predicted the changes between one laboratory's films no better than assuming none. In–Zn and In–Ga–Zn oxides read 0.45 to 0.75, and no oxide of Hf or Zr could be checked. Other temperatures are nearly unchecked, and the cold values can be much lower still, as Si₃N₄'s was at 100 K.", "at_300_k_w_per_m_k": 0.827, "along_x_y_and_z_at_300_k_w_per_m_k": [0.871, 0.872, 0.737], "by_temperature_w_per_m_k": {"100 K": 0.472, "150 K": 0.617, "200 K": 0.715, "250 K": 0.781, "300 K": 0.827, "400 K": 0.881, "500 K": 0.911, "600 K": 0.928}}, "dielectric_response": {"method": "Perturbation theory in r²SCAN+rVV10 by our DFT code, on a shifted 2×2×2 mesh, with the ions' part from the harmonic modes at Γ. One soft mode can dominate that part in a cell.", "known_error": "These weren't themselves checked against measurements. In 356 oxide cells both constants were a median 2% above those of a method in VASP, whose static constant erred by about 25% against measured oxides. That one was 1.6 to 1.8 times too high for five of nine films with much La or Zr, and only 0.4 to 0.6 of the four highest measured constants, those of Nb₂O₅, SrTa₂O₆, LaLuO₃ and a bismuth borate.", "electronic_dielectric_constant": 4.28, "static_dielectric_constant": 14.4, "mean_born_charges_e": {"Ga": 3.0, "In": 3.22, "O": -2.08, "Sn": 3.85, "Zn": 2.17}}, "notes_on_the_results": {"remarks": ["1 of the 6 melts showed Bragg peaks at first, and ended amorphous only when cooled again, faster."]}, "run_times": ["r²SCAN+rVV10 relaxation, perturbation theory with a field and Allen–Feldman sums in our DFT code (100 atoms): 680 s on 16 vCPUs (AMD EPYC)."]}